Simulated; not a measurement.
{"molecule": "ScFCl2", "what": "How dichlorofluoroscandium ionises, takes up an electron and breaks into ions, in the gas", "formula": "Cl2FSc", "about": "Each species is calculated as one molecule in vacuum, in its lowest form found. Molecules are chosen to fill series, and some have never been made.", "series": ["The ions of MFCl2, in the gas", "The ions of ScCl2X, in the gas", "The ions of ScF₃₋ₙClₙ, in the gas", "Ions by the loss of F from MFCl2, in the gas", "Ions by the loss of X from ScCl2X, in the gas", "Ions by the loss of Cl from MFCl2, in the gas", "Ions by the loss of Cl from ScCl2X, in the gas"], "method": {"program": "PySCF 2.15.1, with density fitting. Our own code converges most of its orbitals, by direct minimisation, moves the atoms, and does some of its sums in a faster order.", "structures": "Relaxed in ωB97X-D3(BJ) and def2-TZVP (def2-SVP on C and H past 12 atoms), with core potentials beyond Kr, and with diffuse s and p functions for an anion. Differences of its forces gave the harmonic vibrations. Hirshfeld's charges and spins rest on spherical, spin-restricted Hartree–Fock atoms in their ground configurations, with fractional fillings.", "search": "A neutral's shapes, conformers and spins were searched with the learned potential OrbMol-v2, and then with DFT. Each ion was relaxed in its likely spins, first in def2-SVP, from the neutral's structure, from forms that the potential proposed and, with up to 8 atoms, from stretched and bent ones. It's the lowest form that any start reached, even if its bonds changed. Other isomers weren't searched for, and may lie lower.", "energies": "Differences of single points on those structures, with all electrons and scalar relativity (X2C), in x2c-TZVPPall with diffuse s, p and d functions (on H, x2c-TZVPall with a diffuse s). Each electronic state is the lowest found in ωB97X-D3(BJ), and the other methods start from it. Open shells are unrestricted, and so is a singlet where that was found to lower it. The main method is ωB97M-V, whose VV10 term is added after convergence, and B2GP-PLYP is a double hybrid. Each species has the spin that is lowest in ωB97M-V, unless all three other functionals put another lower. PBE0, and r²SCAN more so, tend to spread a hole or an extra electron too widely, which makes such ions too stable. An anion counts only if it holds its electron, in ωB97M-V and at its own structure, since the energy of one that doesn't depends on the basis.", "CCSD(T)": "On BHandHLYP's determinant of the same state, in x2c-QZVPPall with diffuse s to f functions (on H, x2c-TZVPPall with diffuse s and p). The empty orbitals are cut to the natural ones with fillings over about 10⁻⁴, and MP2 adds the rest. The valence is correlated, with the outer core of groups 1 to 12 and the filled d shell of groups 13 and 14. It isn't extrapolated to a complete basis.", "shared_terms": "Every method's value includes the same spin–orbit shift, from two-component X2C with Boettger's screening, in a split-valence basis, with 30% exact and 70% non-collinear Slater exchange, whose spin part is scaled where a transition metal's spin would otherwise change. In tests that scaling itself lowered a state by up to 0.14 eV (2% of an ionisation energy), and which states had it isn't recorded. The shift can also miss much of a degenerate level's lowering, which matters most in small radicals of heavy metals. Adiabatic values and thresholds are for 0 K, with the same unscaled zero-point energies. Vertical ones have none. An affinity is positive where the anion lies below the neutral.", "neutrals_whose_search_was_refined_in_PBE0-D3(BJ)_in_dft": ["ScFCl2", "ScCl2"]}, "checks_against_measurements": ["On 24 measured vertical ionisation energies of transition metals' compounds (d⁰ and d¹⁰ halides and oxides, metallocenes and two carbonyls), ωB97M-V is off by a mean of 0.22 eV (2.3%), which passes the limit of 5% that was set beforehand, as do its trends. It had no case like this one, so this counts as unchecked.", "On 23 measured adiabatic ionisation energies of transition metals' compounds (small oxides, carbonyls, Cp compounds and three monofluorides), ωB97M-V is off by a mean of 0.22 eV (2.9%), which passes the limit of 5% that was set beforehand, as do its trends. It had no case like this one, so this counts as unchecked.", "On 36 measured adiabatic electron affinities of transition metals' compounds (mostly oxides and carbonyls, with only two halides), ωB97M-V is off by a mean of 0.20 eV (9.8%), which passes the limit of 12% that was set beforehand, as do its trends. It had no case like this one, so this counts as unchecked.", "On 14 measured vertical detachment energies (two thirds of them of metal halides' closed-shell anions), ωB97M-V is off by a mean of 0.13 eV (2.7%), but that is too few to judge. It gave no value for 1 more. Its mean signed error is -2.0%, and its largest is 0.22 eV. Its differences between related molecules are 17% off, and 5 of the 5 that are clearly not zero have the right sign. The other methods' mean errors are PBE0-D3(BJ) 11.1% on 14, r²SCAN-D4 15.0% on 14, B2GP-PLYP-D3(BJ) 5.4% on 14, CCSD(T) 1.2% on 14.", "On 16 measured thresholds of dissociative ionisation (of halomethanes, three hydrides and three carbonyls), ωB97M-V is off by a mean of 0.25 eV (2.1%), which passes the limit of 3% that was set beforehand, as do its trends. It had no case like this one, so this counts as unchecked.", "Vertical affinities and the other thresholds have no check of their own."], "check_of_the_search": "120 of these molecules, of up to 25 atoms, were drawn at random and calculated again from other starts, with twice the search. Of 63 main-group ones, 59 kept their ionisation energies and adiabatic affinity within 0.05 eV (about 0.5% of an ionisation energy), and in 1 a value changed by over 0.2 eV or only one search found the ion. Of 57 with a transition metal, 54 kept their ionisation energies and adiabatic affinity within 0.05 eV (about 0.5% of an ionisation energy), and in none a value changed by over 0.2 eV or only one search found the ion.", "check_in_a_second_code": "Psi4 1.11 repeated ωB97M-V's single points for 56 small molecules drawn at random, from its own first guess and with no search for the electronic state. Of 99 adiabatic ionisation energies and affinities, 88 agree within 0.02 eV (about 0.2% of an ionisation energy, or 1% of an affinity), and 9 differ by over 0.1 eV. In 8 of those Psi4's total energies are the higher, as they would be if it stopped in a higher state. The median difference is 0.3 meV. ", "doubts": ["Some of these results are doubtful; see the notes after them."], "ionisation": {"vertical_ionisation_energy": {"eV": {"ωB97M-V": 11.83, "PBE0-D3(BJ)": 11.41, "r²SCAN-D4": 11.19, "B2GP-PLYP-D3(BJ)": 11.71, "CCSD(T)": 11.92}, "agreement": "They agree on its sign, and span 0.73 eV (6% of ωB97M-V's).", "of_which_eV": {"spin–orbit": -0.01}}, "adiabatic_ionisation_energy": {"eV": {"ωB97M-V": 10.9, "PBE0-D3(BJ)": 10.72, "r²SCAN-D4": 10.64, "B2GP-PLYP-D3(BJ)": 10.94, "CCSD(T)": 11.05}, "agreement": "They agree on its sign, and span 0.41 eV (4% of ωB97M-V's).", "of_which_eV": {"zero-point": 0.0, "spin–orbit": 0.0}}, "the_ion's_relaxation_from_the_neutral's_structure_in_ωB97M-V_eV": -0.94, "the_orbital_that_is_emptied_in_ωB97M-V": {"percent_on": {"Cl 3p": 97}, "rms_radius_Å": 2.3, "without_that_electron_it_is_a": "doublet"}}, "attachment": {"vertical_electron_affinity": {"eV": {"ωB97M-V": 1.32, "PBE0-D3(BJ)": 1.39, "r²SCAN-D4": 1.38, "B2GP-PLYP-D3(BJ)": 1.29, "CCSD(T)": 1.28}, "agreement": "They agree on its sign, and span 0.11 eV (8% of ωB97M-V's).", "of_which_eV": {"spin–orbit": 0.0}}, "adiabatic_electron_affinity": {"eV": {"ωB97M-V": 1.6, "PBE0-D3(BJ)": 1.58, "r²SCAN-D4": 1.57, "B2GP-PLYP-D3(BJ)": 1.51, "CCSD(T)": 1.46}, "agreement": "They agree on its sign, and span 0.14 eV (9% of ωB97M-V's).", "of_which_eV": {"zero-point": 0.02, "spin–orbit": 0.0}}, "anion's_vertical_detachment_energy": {"eV": {"ωB97M-V": 1.86, "PBE0-D3(BJ)": 1.88, "r²SCAN-D4": 1.83, "B2GP-PLYP-D3(BJ)": 1.77, "CCSD(T)": 1.75}, "agreement": "They agree on its sign, and span 0.13 eV (7% of ωB97M-V's).", "of_which_eV": {"spin–orbit": 0.0}}, "the_ion's_relaxation_from_the_neutral's_structure_in_ωB97M-V_eV": -0.25, "the_extra_electron's_orbital_in_the_relaxed_anion_in_ωB97M-V": {"percent_on": {"Sc 3d": 55, "Sc 4s": 30, "beyond the free atoms' filled and partly filled shells": 15}, "rms_radius_Å": 1.7, "without_that_electron_it_is_a": "singlet"}}, "breaking": {"a_threshold_is": "The least energy that an electron has to bring, for two parts at rest in their lowest forms. An ion can appear later than that, since no barrier or rate of breaking is calculated, and attachment happens only at the molecule's resonances, which aren't calculated either. A negative threshold means that the step gives out energy. To break a bond into neutrals or an ion pair, an electron usually has to excite the molecule first, which can take several eV more than the energy given. Only the breaks that are listed were calculated, and another, such as one within a ligand or the loss of H2 or HX, may need less.", "breaks": [{"parts": [{"species": "ScCl2", "name": "scandium dichloride", "spins": {"ScCl2": "doublet", "ScCl2⁺": "singlet", "ScCl2⁻": "singlet"}, "in_ωB97M-V_eV": {"adiabatic ionisation energy": 7.17, "adiabatic electron affinity": 1.57}}, {"species": "F", "name": "fluorine atom", "spins": {"F": "doublet", "F⁺": "triplet", "F⁻": "singlet"}, "in_ωB97M-V_eV": {"adiabatic ionisation energy": 17.43, "adiabatic electron affinity": 3.34}}], "thresholds": [{"bond dissociation energy at 0 K": "ScFCl2 → ScCl2 + F", "eV": {"ωB97M-V": 6.68, "PBE0-D3(BJ)": 6.69, "r²SCAN-D4": 6.84, "B2GP-PLYP-D3(BJ)": 6.88, "CCSD(T)": 7.08}, "agreement": "They agree on its sign, and span 0.40 eV (6% of ωB97M-V's).", "of_which_eV": {"zero-point": -0.07, "spin–orbit": 0.0}}, {"dissociative ionisation": "e⁻ + ScFCl2 → ScCl2⁺ + F + 2 e⁻", "eV": {"ωB97M-V": 13.85, "PBE0-D3(BJ)": 13.7, "r²SCAN-D4": 13.78, "B2GP-PLYP-D3(BJ)": 13.89, "CCSD(T)": 14.0}, "agreement": "They agree on its sign, and span 0.30 eV (2% of ωB97M-V's).", "of_which_eV": {"zero-point": -0.05, "spin–orbit": 0.0}, "dissociation_energy_of_ScFCl2⁺_into_these_in_ωB97M-V_eV": 2.95}, {"dissociative ionisation": "e⁻ + ScFCl2 → ScCl2 + F⁺ + 2 e⁻", "eV": {"ωB97M-V": 24.11, "PBE0-D3(BJ)": 24.12, "r²SCAN-D4": 24.36, "B2GP-PLYP-D3(BJ)": 24.25, "CCSD(T)": 24.4}, "agreement": "They agree on its sign, and span 0.29 eV (1% of ωB97M-V's).", "of_which_eV": {"zero-point": -0.07, "spin–orbit": 0.0}, "dissociation_energy_of_ScFCl2⁺_into_these_in_ωB97M-V_eV": 13.21}, {"dissociative attachment": "e⁻ + ScFCl2 → ScCl2⁻ + F", "eV": {"ωB97M-V": 5.11, "PBE0-D3(BJ)": 5.19, "r²SCAN-D4": 5.4, "B2GP-PLYP-D3(BJ)": 5.25, "CCSD(T)": 5.32}, "agreement": "They agree on its sign, and span 0.29 eV (6% of ωB97M-V's).", "of_which_eV": {"zero-point": -0.07, "spin–orbit": 0.0}, "dissociation_energy_of_ScFCl2⁻_into_these_in_ωB97M-V_eV": 6.71}, {"dissociative attachment": "e⁻ + ScFCl2 → ScCl2 + F⁻", "eV": {"ωB97M-V": 3.34, "PBE0-D3(BJ)": 3.47, "r²SCAN-D4": 3.55, "B2GP-PLYP-D3(BJ)": 3.53, "CCSD(T)": 3.73}, "agreement": "They agree on its sign, and span 0.39 eV (12% of ωB97M-V's).", "of_which_eV": {"zero-point": -0.07, "spin–orbit": 0.0}, "dissociation_energy_of_ScFCl2⁻_into_these_in_ωB97M-V_eV": 4.94}, {"ion pair": "e⁻ + ScFCl2 → ScCl2⁺ + F⁻ + e⁻", "eV": {"ωB97M-V": 10.52, "PBE0-D3(BJ)": 10.48, "r²SCAN-D4": 10.49, "B2GP-PLYP-D3(BJ)": 10.54, "CCSD(T)": 10.65}, "agreement": "They agree on its sign, and span 0.17 eV (2% of ωB97M-V's).", "of_which_eV": {"zero-point": -0.05, "spin–orbit": 0.0}}]}, {"parts": [{"species": "ScFCl", "name": "chlorofluoroscandium", "spins": {"ScFCl": "doublet", "ScFCl⁺": "singlet", "ScFCl⁻": "singlet"}, "in_ωB97M-V_eV": {"adiabatic ionisation energy": 7.08, "adiabatic electron affinity": 1.24}}, {"species": "Cl", "name": "chlorine atom", "spins": {"Cl": "doublet", "Cl⁺": "triplet", "Cl⁻": "singlet"}, "in_ωB97M-V_eV": {"adiabatic ionisation energy": 12.99, "adiabatic electron affinity": 3.59}}], "thresholds": [{"bond dissociation energy at 0 K": "ScFCl2 → ScFCl + Cl", "eV": {"ωB97M-V": 5.18, "PBE0-D3(BJ)": 5.16, "r²SCAN-D4": 5.26, "B2GP-PLYP-D3(BJ)": 5.24, "CCSD(T)": 5.33}, "agreement": "They agree on its sign, and span 0.17 eV (3% of ωB97M-V's).", "of_which_eV": {"zero-point": -0.05, "spin–orbit": -0.04}}, {"dissociative ionisation": "e⁻ + ScFCl2 → ScFCl⁺ + Cl + 2 e⁻", "eV": {"ωB97M-V": 12.26, "PBE0-D3(BJ)": 12.22, "r²SCAN-D4": 12.22, "B2GP-PLYP-D3(BJ)": 12.33, "CCSD(T)": 12.39}, "agreement": "They agree on its sign, and span 0.17 eV (1% of ωB97M-V's).", "of_which_eV": {"zero-point": -0.03, "spin–orbit": -0.04}, "dissociation_energy_of_ScFCl2⁺_into_these_in_ωB97M-V_eV": 1.36}, {"dissociative ionisation": "e⁻ + ScFCl2 → ScFCl + Cl⁺ + 2 e⁻", "eV": {"ωB97M-V": 18.16, "PBE0-D3(BJ)": 18.14, "r²SCAN-D4": 18.29, "B2GP-PLYP-D3(BJ)": 18.12, "CCSD(T)": 18.23}, "agreement": "They agree on its sign, and span 0.17 eV (1% of ωB97M-V's).", "of_which_eV": {"zero-point": -0.05, "spin–orbit": -0.01}, "dissociation_energy_of_ScFCl2⁺_into_these_in_ωB97M-V_eV": 7.26}, {"dissociative attachment": "e⁻ + ScFCl2 → ScFCl⁻ + Cl", "eV": {"ωB97M-V": 3.94, "PBE0-D3(BJ)": 3.96, "r²SCAN-D4": 4.06, "B2GP-PLYP-D3(BJ)": 3.99, "CCSD(T)": 3.94}, "agreement": "They agree on its sign, and span 0.12 eV (3% of ωB97M-V's).", "of_which_eV": {"zero-point": -0.06, "spin–orbit": -0.04}, "dissociation_energy_of_ScFCl2⁻_into_these_in_ωB97M-V_eV": 5.54}, {"dissociative attachment": "e⁻ + ScFCl2 → ScFCl + Cl⁻", "eV": {"ωB97M-V": 1.59, "PBE0-D3(BJ)": 1.64, "r²SCAN-D4": 1.69, "B2GP-PLYP-D3(BJ)": 1.73, "CCSD(T)": 1.81}, "agreement": "They agree on its sign, and span 0.22 eV (14% of ωB97M-V's).", "of_which_eV": {"zero-point": -0.05, "spin–orbit": 0.0}, "dissociation_energy_of_ScFCl2⁻_into_these_in_ωB97M-V_eV": 3.19}, {"ion pair": "e⁻ + ScFCl2 → ScFCl⁺ + Cl⁻ + e⁻", "eV": {"ωB97M-V": 8.68, "PBE0-D3(BJ)": 8.71, "r²SCAN-D4": 8.65, "B2GP-PLYP-D3(BJ)": 8.82, "CCSD(T)": 8.86}, "agreement": "They agree on its sign, and span 0.21 eV (2% of ωB97M-V's).", "of_which_eV": {"zero-point": -0.03, "spin–orbit": 0.0}}]}], "notes": ["In ωB97M-V the lowest dissociative ionisation here is e⁻ + ScFCl2 → ScFCl⁺ + Cl + 2 e⁻, at 12.26 eV. It's the lowest in the other methods too.", "In ωB97M-V the lowest dissociative attachment here is e⁻ + ScFCl2 → ScFCl + Cl⁻, at 1.59 eV. It's the lowest in the other methods too."]}, "structures": [{"species": "ScFCl2", "spin": "singlet", "in_ωB97X-D3(BJ)": {"parts": [{"part": "Sc", "count": 1, "Hirshfeld_charge_e": 0.8}, {"part": "F", "count": 1, "distances_Å": {"Sc–F": 1.82}, "Hirshfeld_charge_e": -0.3}, {"part": "Cl", "count": 2, "distances_Å": {"Sc–Cl": 2.283}, "Hirshfeld_charge_e": -0.25}], "angles_degrees": {"Cl–Sc–Cl": [122], "Cl–Sc–F": [119]}, "zero_point_energy_eV": 0.119, "harmonic_wavenumbers_cm⁻¹": "84 98 137 389 494 718", "atoms_Å": "Sc 0.000 0.000 0.000; F 0.775 -1.074 -1.248; Cl 0.117 2.265 -0.260; Cl -1.056 -0.967 1.778"}}, {"species": "ScFCl2⁺", "spin": "doublet", "⟨S²⟩_in_ωB97M-V": 0.76, "starts_relaxed": {"by the learned potential": 20, "by DFT": 8}, "in_ωB97X-D3(BJ)": {"parts": [{"part": "Sc", "count": 1, "Hirshfeld_charge_e": 1.07, "Hirshfeld_spin": 0.0}, {"part": "F", "count": 1, "distances_Å": {"Sc–F": 1.764}, "Hirshfeld_charge_e": -0.22, "Hirshfeld_spin": 0.0}, {"part": "Cl", "count": 2, "distances_Å": {"Sc–Cl": 2.342}, "Hirshfeld_charge_e": 0.08, "Hirshfeld_spin": 0.5}], "angles_degrees": {"Cl–Sc–Cl": [69], "Cl–Sc–F": [120]}, "zero_point_energy_eV": 0.121, "harmonic_wavenumbers_cm⁻¹": "92 102 216 306 435 799", "atoms_Å": "Sc 0.000 0.000 0.000; F 1.633 -0.537 -0.397; Cl -0.379 1.334 1.888; Cl -0.690 2.151 -0.607"}}, {"species": "ScFCl2⁻", "spin": "doublet", "⟨S²⟩_in_ωB97M-V": 0.75, "starts_relaxed": {"by the learned potential": 20, "by DFT": 8}, "in_ωB97X-D3(BJ)": {"parts": [{"part": "Sc", "count": 1, "Hirshfeld_charge_e": 0.22, "Hirshfeld_spin": 0.95}, {"part": "F", "count": 1, "distances_Å": {"Sc–F": 1.907}, "Hirshfeld_charge_e": -0.4, "Hirshfeld_spin": 0.01}, {"part": "Cl", "count": 2, "distances_Å": {"Sc–Cl": 2.411}, "Hirshfeld_charge_e": -0.41, "Hirshfeld_spin": 0.02}], "angles_degrees": {"Cl–Sc–Cl": [123], "Cl–Sc–F": [118, 119]}, "zero_point_energy_eV": 0.094, "harmonic_wavenumbers_cm⁻¹": "58 85 125 291 381 583", "atoms_Å": "Sc 0.000 0.000 0.000; F 0.689 -1.097 -1.399; Cl 0.177 2.394 -0.224; Cl -1.020 -1.066 1.907"}}], "notes_on_the_results": {"doubts": ["ωB97M-V is 0.40 eV from CCSD(T) for ScFCl2 → ScCl2 + F (and over 0.35 eV for 1 more threshold), so the main value is unsure.", "In the reference determinant of CCSD(T), ScCl2⁻ is a mixture of spins (⟨S²⟩ is 0.34, against 0.00 for a pure singlet), which makes CCSD(T) less sure.", "In the reference determinant of CCSD(T), ScFCl⁻ is a mixture of spins (⟨S²⟩ is 0.53, against 0.00 for a pure singlet), which makes CCSD(T) less sure."]}, "run_times": ["ωB97X-D3(BJ) relaxations of a neutral species, with its vibrations, and its single points in four functionals and with spin–orbit coupling, and its ions at that structure, its Hartree–Fock orbitals and its dipole in small fields, in PySCF, 5 runs (1 to 4 atoms): 14 to 488 s each on 4 vCPUs (AMD EPYC).", "CCSD(T) in a quadruple-zeta basis, in PySCF, 12 runs (3 to 4 atoms): 24 to 789 s each on 8 vCPUs (AMD EPYC, Intel Xeon).", "search over the ions' shapes, conformers and spins, with the learned potential OrbMol-v2, 3 runs (3 to 4 atoms): 20 to 30 s each on 4 vCPUs (AMD EPYC).", "ωB97X-D3(BJ) relaxations of a cation, with its vibrations, and its single points in four functionals and with spin–orbit coupling, in PySCF, 5 runs (1 to 4 atoms): 10 to 476 s each on 4 vCPUs (AMD EPYC).", "ωB97X-D3(BJ) relaxations of an anion, with its vibrations, and its single points in four functionals and with spin–orbit coupling, in PySCF, 5 runs (1 to 4 atoms): 13 to 546 s each on 4 vCPUs (AMD EPYC).", "CCSD(T) in a quadruple-zeta basis, in PySCF, 6 runs (1 atoms): 6 to 10 s each on 4 vCPUs (AMD EPYC).", "search over shapes, conformers and spins, with the learned potential OrbMol-v2 (3 atoms): 10 s on 4 vCPUs (AMD EPYC)."]}